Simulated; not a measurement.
{"formula": "V3Te2", "space_group": "I4/mmm", "property": "one free layer's structure and bands, and the energy to peel it off the crystal", "method": {"name": "r²SCAN+rVV10", "program": "dft", "known_error": "Layers with moments or a Hubbard U are all but untested against measurement, and in our tests of r²SCAN+rVV10 on others its exfoliation energies lay within the wide scatter of measurements for three crystals and 35% under the one measurement for a fourth, and of gapless layers only graphene has been compared, whose work function it put 0.3 eV too low."}, "notes": ["The layer's values leave out spin–orbit coupling.", "The free layer keeps the order of spins that it has within the crystal, and no other was tried.", "r²SCAN can give a metal moments that the real one lacks, so the layer's may be false, and so may the bands that it has with them.", "The shortest contact between the crystal's layers is Te–Te.", "The layer was relaxed with about 14 Å of vacuum between its images, keeping its symmetry, and wasn't tested for distortions or unstable vibrations. Its cell is converged to about 0.3% by its stress, with any steps made between relaxations in fixed cells.", "The space group and the ground state are the bulk crystal's, as are the sizes of the errors in the later notes, though their warnings about the method hold for the layer too.", "The remaining notes are on the crystal's structure and ground state.", "r²SCAN+rVV10 can give a metal moments that are too large, or that the real one lacks, and can choose the wrong order."], "structure": {"free_layer": {"layer_group_in_its_standard_setting": "p4/mmm", "cell": {"a": 4.708, "b": 4.708, "gamma": 90.0}, "columns": ["element", "x", "y", "height_Å", "moment_within_its_sphere_μB"], "atoms": [["V", 0.0, 0.5, -1.31, -1.35], ["V", 0.5, 0.0, -1.31, 1.41], ["V", 0.0, 0.0, 0.0, 0.68], ["V", 0.5, 0.5, 0.0, 0.68], ["V", 0.0, 0.5, 1.31, 1.41], ["V", 0.5, 0.0, 1.31, -1.35], ["Te", 0.0, 0.0, -2.795, 0.01], ["Te", 0.5, 0.5, -2.795, 0.01], ["Te", 0.0, 0.0, 2.795, 0.01], ["Te", 0.5, 0.5, 2.795, 0.01]], "relaxed_in": "r²SCAN+rVV10"}, "bulk_crystal": {"cell": {"a": 3.329, "c": 17.889}, "sites": [["V", "2a", 0, 0, 0], ["V", "4e", 0, 0, 0.4266], ["Te", "4e", 0, 0, 0.1562]], "relaxed_in": "r²SCAN+rVV10", "starting_structure": "a calculated one from the Open Quantum Materials Database"}}, "values": {"exfoliation_energy_meV_per_Å2": 28.0, "exfoliation_energy_meV_per_atom": 62, "layer_band_gap_eV": 0.0, "layer_states_at_fermi_level_per_eV_per_atom": 0.34, "layer_work_function_eV": 4.03, "layer_magnetic_order": "ferrimagnetic", "layer_net_moment_μB_per_formula_unit": 0.84, "layer_thickness_between_outermost_nuclei_Å": 5.59, "layer_strain_when_freed_percent": 0.0, "layer_spacing_in_the_crystal_Å": 8.94, "shortest_contact_between_layers_Å": 4.1}, "ground_state": {"method": "r²SCAN+rVV10", "program": "dft", "energy_above_hull_meV_per_atom": 247, "magnetic_order": "ferrimagnetic"}, "notes_on_the_results": {"notes": ["The cell given is the layer's magnetic one, with 2 times the area of its chemical cell."]}, "run_times": {"this_property": ["r²SCAN+rVV10 single point, 4 runs (10 atoms, spin-polarised): from 15 s (144 k-points, cell with vacuum) to 2.2 min (1,152 k-points) on 16 vCPUs (AMD EPYC), summing to 4.3 min.", "r²SCAN+rVV10 relaxation in a fixed cell, 2 runs (10 atoms, 144 k-points, spin-polarised, cell with vacuum): 21 s (4 steps) and 25 s (5 steps) on 16 vCPUs (AMD EPYC).", "r²SCAN+rVV10 single point with band energies (10 atoms, 144 k-points, bands at 75 k-points, spin-polarised, cell with vacuum): 31 s on 16 vCPUs (AMD EPYC).", "Together these used 90 vCPU-minutes."]}}